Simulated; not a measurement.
{"formula": "Fe3C", "space_group": "Pnma", "property": "relaxed structure and ground state", "method": {"name": "PBE", "program": "VASP 6.6.1", "in_general": "The crystal is relaxed with density functional theory in VASP, a plane-wave PAW code, using PBE, a GGA functional, with spin. DFT starts from a learned potential's guess (PET-MAD or PET-OMat) where that lies near the starting structure, and from the starting structure too where the guess goes far. A few collinear magnetic orders are tried wherever a moment survives, and the relaxation keeps the starting symmetry unless such an order lowers it. All this is at 0 K, for perfectly ordered crystals, without zero-point energy, spin–orbit coupling, a Hubbard U or long-range dispersion forces. VASP gives the energies, forces and stresses, and our own optimiser moves the atoms and the cell, with the stress corrected for the finite cutoff."}, "values": {"volume_Å3_per_atom": 9.46, "density_g_per_cm3": 7.88, "formation_energy_eV_per_atom": 0.052, "band_gap_eV": 0.0, "magnetic_order": "ferromagnetic", "net_spin_moment_μB_per_formula_unit": 5.52, "largest_atomic_spin_moment_μB": 1.86}, "structure": {"cell": {"a": 5.023, "b": 6.727, "c": 4.478}, "sites": [["Fe", "4c", 0.0361, 0.25, 0.1636], ["Fe", "8d", 0.1764, 0.0684, 0.6687], ["C", "4c", 0.3767, 0.25, 0.9374]], "relaxed_in": "PBE", "starting_structure": "a measured one from the Crystallography Open Database", "before_relaxation": {"space_group": "Pnma", "cell": {"a": 5.092, "b": 6.741, "c": 4.527}, "sites": [["Fe", "4c", 0.0388, 0.25, 0.1578], ["Fe", "8d", 0.1834, 0.0689, 0.6656], ["C", "4c", 0.3764, 0.25, 0.9426]]}}, "measured": ["Measured at an unlisted temperature: a = 5.092 Å, b = 6.741 Å and c = 4.527 Å (Fruchart et al., Journal of Solid State Chemistry, 1984; COD 1008725). The relaxed volume is 2.6% smaller. In the measured cell, the relaxed fractional coordinates put every atom within 0.04 Å of its measured place."], "notes_on_the_results": {"notes": ["Relaxed Fe₃C: space group Pnma, 16 atoms in the primitive cell, 9.46 Å³ per atom, 7.88 g/cm³", "Neighbours: Fe1 has 2 C at 1.96 and 1.99 Å (145° apart) and 12 Fe at 2.51 to 2.67 Å. Fe2 has 3 C (1 at 1.99, 1 at 2.00 and 1 at 2.39 Å, the nearest two 99° apart) and 11 Fe at 2.44 to 2.67 Å. C has 8 Fe (6 at 1.96 to 2.00 and 2 at 2.39 Å).", "Formation energy: 0.052 eV per atom, from ferromagnetic bcc Fe (space group Im-3m) and graphite (space group P6_3/mmc).", "Magnetism: ferromagnetic, with a net moment of 5.52 μB per formula unit (μ₀M = 1.701 T). The moments within atomic spheres, whose radii are about 0.4 of each atom's shortest bond and so grow with it, are Fe1 1.86, Fe2 1.79, C −0.13 μB.", "This is the lowest state found from 16 collinear starts. On the structure relaxed from parallel spins, rougher runs with fewer k-points give the states these energies in meV per Fe, by the share of pairs that are opposed: parallel, 0; none of Fe2–Fe2 at 2.44 Å, all at 2.50 Å, none of Fe1–Fe2 at 2.51 Å and all of Fe2–Fe2 at 2.53 Å, +86; none of Fe2–Fe2 at 2.44 Å, all at 2.50 Å, all of Fe1–Fe2 at 2.51 Å and all of Fe2–Fe2 at 2.53 Å (1.4 μB on Fe), +86; all of Fe2–Fe2 at 2.44 Å, none at 2.50 Å, half of Fe1–Fe2 at 2.51 Å and none of Fe2–Fe2 at 2.53 Å, +89. With each relaxed and with the full k-points, the best other state lies 69 meV per Fe higher. The list leaves out further states, from +91 up.", "Band gap (PBE): none, so it is a metal. The density of states at the Fermi level, averaged over about 0.1 eV, is 0.71 per eV per atom. Its spin polarisation is 16%, in favour of the minority spin."]}, "run_times": {"this_calculation": ["VASP, PBE single point, 20 runs: from 49 s (16 atoms, 36 k-points, spin-polarised, light settings) to 21 min (32 atoms, 80 k-points, spin-polarised, light settings) on 32 vCPUs, summing to 89 min.", "The learned potential PET-OMat, finite-difference Hessian to precondition DFT's relaxation, 3 runs (16 atoms): 12 s each on 4 vCPUs (AMD EPYC), summing to 36 s.", "VASP, PBE relaxation, 3 runs (16 atoms, 144 k-points, spin-polarised): from 8.2 min (4 steps) to 25 min (5 steps) on 32 vCPUs, summing to 52 min.", "VASP, PBE single point with band energies (16 atoms, 320 k-points, bands at 165 k-points, spin-polarised): 20 min on 32 vCPUs (AMD EPYC).", "Together these used 86 vCPU-hours."]}}